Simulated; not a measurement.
{"property": "hyperfine couplings of a paramagnetic defect, as ESR and ENDOR would see them", "host": "β-Ga₂O₃", "formula": "Ga2O3", "defect": "Hf on a site of Ga next to Li on a site of Ga", "symbol": "Hf_Ga–Li_Ga", "charge": 0, "spin_S": "1/2", "lies_on": "site 2 of Ga's 2 kinds (6 O at a mean 2.00 Å in the crystal) and site 2 of Ga's 2 kinds (6 O at a mean 2.00 Å in the crystal)", "method": "Every coupling is calculated by DFT, and not measured, in the plane-wave PAW program VASP 6.6.1 (a patched build), with the tensors as in Szász, Hornos, Marsman and Gali (Phys. Rev. B 88, 075202). Each is under its method's name: the screened hybrid HSE06; DD-PBE0, an unscreened hybrid with a share of 1/ε∞ = 0.265 of exact exchange (with ε∞ from r²SCAN in our DFT code); the meta-GGA r²SCAN; or the GGA PBEsol. With less exact exchange a trapped carrier tends to spread further. The cell has 170 sites, on r²SCAN's lattice from our DFT code, with the Γ point alone, a cutoff of 435 eV and the PAW files Ga_d_GW, Hf_sv, Li_sv_GW and O. The starting structure and the spin came from an earlier search over sites, shapes and spins, in r²SCAN and HSE06 in our DFT code. HSE06 relaxed it at that spin, aiming at forces under 0.05 eV/Å. Each method was then made self-consistent at that one structure and spin, from HSE06's orbitals. The contact term includes VASP's perturbative term for the core's polarisation at O, which VASP finds with a GGA's potential in every method. It leaves out the frozen core's polarisation at Ga and Hf. No quadrupole coupling is given for Hf, as the field gradient there depends too much on the PAW file or on spin–orbit coupling. The calculation is scalar-relativistic, with no spin–orbit coupling, and so has no g shift and no orbital term. It has no vibrations either. Nuclear spins, moments and abundances are from EasySpin's table, after Stone (IAEA INDC(NDS)-0658 and 0650).", "lab_check": "For nuclei other than transition-metal guests' own, the method passed its check against 73 measured couplings of 45 centres: HSE06's median error in a coupling's size was 7%, with 65 within 30%. DD-PBE0's was 7%, r²SCAN's 10% and PBEsol's 19%. HSE06's median error in 16 measured quadrupole couplings' sizes was 8%, and 58 of 71 centres had the point group of their source's model. Signs weren't checked, and many of the measured values were read from abstracts or from others' tables. Another 8 measured centres have no finished calculation.", "known_error": "In tests in HSE06 on a few centres, the largest coupling of the atom with the most spin changed by up to 7% in a cell twice as large (5 centres, in SiC, AlN, Si₃N₄ and HfO₂), by up to 3% with a higher cutoff and finer grids (9 centres), and by under 1% when relaxed further (10). In the first two of those tests, weaker couplings changed by up to 11% and 6%. All of those were at the Γ point. For five more centres in smaller cells of InGaZnO₄, In₂O₃ and ZnO, three of them at a mean-value point, the higher cutoff and finer grids changed none by over 4%. In narrower gaps the spin reaches further, and the errors are larger: for Se⁺ in Si, in PBEsol, 512 sites on a mesh changed the nearest Si's coupling by about 20%, and a weaker one by over a factor of two. Each PAW file was tested on a few small radicals or free ions, against all-electron X2C in PySCF in the same functional, with the coupling's operator by our own code. Each isotope below has VASP's error in a for the worst test with s-like spin, and for the worst with pure p or d spin, whose a comes from polarisation alone, where there was such a test. Those errors are percentages of the all-electron HSE06 value, and a positive one lies on the side away from zero. With p or d spin, much of r²SCAN's and PBEsol's difference from HSE06 in a is this error in the core's treatment, so b and the atoms' spins compare the functionals more fairly. The field gradients weren't tested in that way. Quadrupole couplings of B, Zn, Ga, Ge and In may be somewhat off. Searching 61 defects again, with three times the random moves, found a lower state at 7 of their 183 stable charges (4%).", "definitions": "Couplings are for H = S·A·I, with the state's whole spin S, and include the sign of the isotope's magnetic moment. The isotropic part a is the contact term. The axial part b is half of the dipolar principal value of largest size, so an axial tensor has a + 2b along its axis and a − b across it. At g = 2, 28.0 MHz splits a line by 1 mT. Vzz is the electric field gradient's principal value of largest size, and η is |Vxx − Vyy|/|Vzz|. In the methods other than HSE06, b and Vzz are from the principal values whose axes lie nearest to HSE06's. An atom's spin is the net spin, in electrons, of all the space that is nearer to it than to any other atom, so a vacancy's is shared among its neighbours. The parts by angular momentum are those within its PAW sphere, which misses much of a diffuse orbital and can take in some of a neighbour's. Places are in Å from the defect's middle. They and the axes are in the Cartesian frame of the primitive cell below. A small v is a vacancy.", "notes": ["The quadrupole coupling of Li may be somewhat too large. "], "structure_in_HSE06": {"in_words": "One Hf lies on a 6-fold site of Ga, with 6 O at 1.93 to 2.23 Å. One Li lies on a 6-fold site of Ga, with 6 O at 1.98 to 2.15 Å. Those two atoms are 2.97 Å apart.", "atoms_as_element_x_y_z_spin": ["Hf 0.00 1.48 -0.08 0.00", "Li 0.00 -1.48 0.08 0.00", "O 0.45 0.08 -1.33 0.00", "O -1.91 -1.47 -0.42 0.03", "O -2.01 1.56 -0.40 0.00", "O -0.14 0.15 1.48 0.00", "O 0.33 3.16 -1.23 0.00", "O 1.96 -1.46 0.74 0.00", "O 1.98 1.61 0.65 0.00", "O -0.14 -3.12 1.41 0.01", "O 0.35 -3.08 -1.28 0.90", "O -0.16 3.15 1.40 0.00"]}, "spin_on_all_atoms_by_element": {"HSE06": {"Ga": -0.01, "Hf": 0.0, "Li": 0.0, "O": 1.01}, "DD-PBE0": {"Ga": -0.01, "Hf": 0.0, "Li": 0.0, "O": 1.01}, "r²SCAN": {"Ga": -0.02, "Hf": 0.0, "Li": 0.0, "O": 1.02}, "PBEsol": {"Ga": -0.01, "Hf": 0.0, "Li": 0.0, "O": 1.01}}, "isotopes": {"⁷Li": {"I": "3/2", "γ/2π_MHz/T": 16.548, "Q_barn": -0.04, "natural_abundance_percent": 92.41, "tests_on_radicals": {"with s-like spin": {"all_electron_a_in_HSE06_MHz": 385, "VASP's_error_percent": {"HSE06": -5, "r²SCAN": -7, "PBEsol": -4}}}}, "¹⁷⁷Hf": {"I": "7/2", "γ/2π_MHz/T": 1.728, "Q_barn": 3.37, "natural_abundance_percent": 18.6, "tests_on_radicals": {"with pure d spin": "none", "with s-like spin": {"all_electron_a_in_HSE06_MHz": 511, "VASP's_error_percent": {"HSE06": 10, "r²SCAN": 10, "PBEsol": 12}}, "VASP's_error_in_b_in_HSE06_percent": -7}}, "¹⁷O": {"I": "5/2", "γ/2π_MHz/T": -5.774, "Q_barn": -0.0256, "natural_abundance_percent": 0.038, "tests_on_radicals": {"with s-like spin": {"all_electron_a_in_HSE06_MHz": -275, "VASP's_error_percent": {"HSE06": 3, "r²SCAN": 15, "PBEsol": 6}}, "with pure p spin": {"all_electron_a_in_HSE06_MHz": -58.8, "VASP's_error_percent": {"HSE06": 5, "r²SCAN": 69, "PBEsol": 19}}, "VASP's_error_in_b_in_HSE06_percent": 2}}, "⁶⁹Ga": {"I": "3/2", "γ/2π_MHz/T": 10.248, "Q_barn": 0.171, "natural_abundance_percent": 60.108, "tests_on_radicals": {"with s-like spin": {"all_electron_a_in_HSE06_MHz": 1783, "VASP's_error_percent": {"HSE06": -1, "r²SCAN": -3, "PBEsol": 0}}, "with pure p spin": {"all_electron_a_in_HSE06_MHz": -310, "VASP's_error_percent": {"HSE06": 22, "r²SCAN": 31, "PBEsol": 5}}, "VASP's_error_in_b_in_HSE06_percent": -2}}}, "about_the_shells": "No symmetry was imposed on the runs. The approximate point group has those of the crystal's operations that keep the nearby atoms within 0.07 Å (0.2 Å in a flexible network, if its bonds match), and the main spins and their couplings within 15%, in HSE06 or on a mesh if one was run. Spins and tensors are averaged over it, since the supercell and its k-point often have less symmetry than the defect. Where they split like nuclei by more than that, the group found is too low. A shell is the nuclei of one element that lie about as far from the defect's middle and whose principal values match within about 5% of the largest, by symmetry or by chance. Its values are their mean, and its place, neighbours and axis are those of one of them. Only the defect's own atoms, those with the most spin and the most strongly coupled are given, and none that lies nearly as close to the defect's image in the next cell. The values are for one frozen structure, whose spin can be gathered on fewer atoms than ESR finds. A real centre that hops or tunnels between like distortions shows their average, and one on another of the host's sites may differ.", "approximate_point_group": "C1", "shells": [{"nucleus": "⁷Li", "count": 1, "role": "the defect's own", "place_Å": "0.00 -1.48 0.08", "from_the_nearest_atom_with_the_most_spin_Å": 2.13, "neighbours": "6 O at 1.98 to 2.15 Å", "spin_on_each_atom": {"HSE06": -0.001, "DD-PBE0": -0.001, "r²SCAN": -0.002, "PBEsol": -0.002}, "isotropic_a_MHz": {"HSE06": -1.61, "DD-PBE0": -1.56, "PBEsol": -1.5}, "axial_b_MHz": {"HSE06": 2.58, "DD-PBE0": 2.61, "r²SCAN": 2.13, "PBEsol": 1.45}, "principal_values_in_HSE06_MHz": [-4.47, -3.89, 3.54], "axis_of_b_in_HSE06": "-0.09 0.76 0.65", "quadrupole_coupling_eQVzz/h_MHz": {"HSE06": 0.14, "DD-PBE0": 0.14, "r²SCAN": 0.14, "PBEsol": 0.1}}, {"nucleus": "¹⁷⁷Hf", "count": 1, "role": "the defect's own", "place_Å": "0.00 1.48 -0.08", "from_the_nearest_atom_with_the_most_spin_Å": 4.73, "neighbours": "6 O at 1.93 to 2.23 Å", "spin_on_each_atom": {"HSE06": 0.0, "DD-PBE0": 0.0, "r²SCAN": 0.0, "PBEsol": 0.0}, "isotropic_a_MHz": {"HSE06": -0.12, "DD-PBE0": -0.12, "r²SCAN": -0.2, "PBEsol": -0.26}, "axial_b_MHz": {"HSE06": 0.03, "DD-PBE0": 0.03, "r²SCAN": 0.04, "PBEsol": 0.11}, "principal_values_in_HSE06_MHz": [-0.16, -0.14, -0.07]}, {"nucleus": "¹⁷O", "count": 1, "role": "the one with the most spin in HSE06", "place_Å": "0.35 -3.08 -1.28", "neighbours": "2 Ga at 1.90 to 2.06 Å and 1 Li at 2.13 Å", "spin_on_each_atom": {"HSE06": 0.895, "DD-PBE0": 0.904, "r²SCAN": 0.785, "PBEsol": 0.59}, "spin_in_its_sphere_in_HSE06": {"s": 0.013, "p": 0.707}, "isotropic_a_MHz": {"HSE06": -50.6, "DD-PBE0": -52.0, "r²SCAN": -95.1, "PBEsol": -22.8}, "core's_part_of_a_in_HSE06_MHz": 112, "axial_b_MHz": {"HSE06": -132, "DD-PBE0": -133, "r²SCAN": -118, "PBEsol": -85.9}, "principal_values_in_HSE06_MHz": [-315, 82.8, 80.0], "axis_of_b_in_HSE06": "0.96 -0.23 -0.16", "quadrupole_coupling_eQVzz/h_MHz": {"HSE06": -14.4, "DD-PBE0": -14.6, "r²SCAN": -12.1, "PBEsol": -7.6}, "η_in_HSE06": 0.5}, {"nucleus": "⁶⁹Ga", "count": 1, "place_Å": "-0.16 -3.00 -3.11", "from_the_nearest_atom_with_the_most_spin_Å": 1.9, "neighbours": "4 O at 1.81 to 1.90 Å", "spin_on_each_atom": {"HSE06": -0.005, "DD-PBE0": -0.005, "r²SCAN": -0.006, "PBEsol": -0.003}, "spin_in_its_sphere_in_HSE06": {"s": -0.005, "p": -0.01, "d": 0.006}, "isotropic_a_MHz": {"HSE06": -85.6, "DD-PBE0": -85.1, "r²SCAN": -86.7, "PBEsol": -70.8}, "axial_b_MHz": {"HSE06": 2.34, "DD-PBE0": 2.36, "r²SCAN": 2.25, "PBEsol": 2.23}, "principal_values_in_HSE06_MHz": [-89.6, -86.3, -80.9], "axis_of_b_in_HSE06": "-0.67 0.10 0.73", "quadrupole_coupling_eQVzz/h_MHz": {"HSE06": 23.9, "DD-PBE0": 24.2, "r²SCAN": 20.7, "PBEsol": 17.2}, "η_in_HSE06": 0.43}, {"nucleus": "⁶⁹Ga", "count": 1, "place_Å": "-0.02 -4.56 0.09", "from_the_nearest_atom_with_the_most_spin_Å": 2.06, "neighbours": "6 O at 1.93 to 2.06 Å", "spin_on_each_atom": {"HSE06": -0.006, "DD-PBE0": -0.006, "r²SCAN": -0.007, "PBEsol": -0.005}, "spin_in_its_sphere_in_HSE06": {"s": -0.003, "p": -0.006}, "isotropic_a_MHz": {"HSE06": -44.4, "DD-PBE0": -43.8, "r²SCAN": -45.5, "PBEsol": -46.5}, "axial_b_MHz": {"HSE06": -0.45, "DD-PBE0": -0.46, "r²SCAN": -0.71, "PBEsol": -0.54}, "principal_values_in_HSE06_MHz": [-45.3, -44.2, -43.7], "axis_of_b_in_HSE06": "-0.26 -0.47 0.84", "quadrupole_coupling_eQVzz/h_MHz": {"HSE06": 19.7, "DD-PBE0": 19.9, "r²SCAN": 17.1, "PBEsol": 13.8}, "η_in_HSE06": 0.42}, {"nucleus": "¹⁷O", "count": 1, "place_Å": "-1.91 -1.47 -0.42", "from_the_nearest_atom_with_the_most_spin_Å": 2.91, "neighbours": "2 Ga at 1.80 to 1.81 Å and 1 Li at 1.98 Å", "spin_on_each_atom": {"HSE06": 0.033, "DD-PBE0": 0.03, "r²SCAN": 0.075, "PBEsol": 0.13}, "spin_in_its_sphere_in_HSE06": {"s": 0.001, "p": 0.029}, "isotropic_a_MHz": {"HSE06": -8.72, "DD-PBE0": -8.69, "r²SCAN": -13.6, "PBEsol": -8.26}, "core's_part_of_a_in_HSE06_MHz": 4.75, "axial_b_MHz": {"HSE06": -5.95, "DD-PBE0": -5.48, "r²SCAN": -12.3, "PBEsol": -19.7}, "principal_values_in_HSE06_MHz": [-20.6, -2.88, -2.67], "axis_of_b_in_HSE06": "0.70 -0.39 -0.59", "quadrupole_coupling_eQVzz/h_MHz": {"HSE06": 5.77, "DD-PBE0": 5.79, "r²SCAN": 4.98, "PBEsol": 3.88}, "η_in_HSE06": 0.55}, {"nucleus": "¹⁷O", "count": 1, "place_Å": "2.74 -4.48 -2.41", "from_the_nearest_atom_with_the_most_spin_Å": 2.99, "neighbours": "3 Ga at 1.84 to 1.96 Å", "spin_on_each_atom": {"HSE06": 0.025, "DD-PBE0": 0.023, "r²SCAN": 0.041, "PBEsol": 0.055}, "spin_in_its_sphere_in_HSE06": {"s": 0.001, "p": 0.023}, "isotropic_a_MHz": {"HSE06": -5.8, "DD-PBE0": -5.82, "r²SCAN": -8.38, "PBEsol": -5.46}, "core's_part_of_a_in_HSE06_MHz": 3.79, "axial_b_MHz": {"HSE06": -4.79, "DD-PBE0": -4.54, "r²SCAN": -7.3, "PBEsol": -8.83}, "principal_values_in_HSE06_MHz": [-15.4, -1.07, -0.94], "axis_of_b_in_HSE06": "0.88 -0.36 -0.31", "quadrupole_coupling_eQVzz/h_MHz": {"HSE06": 4.69, "DD-PBE0": 4.71, "r²SCAN": 4.28, "PBEsol": 4.13}, "η_in_HSE06": 0.43}, {"nucleus": "⁶⁹Ga", "count": 1, "place_Å": "-2.88 -2.97 -0.65", "from_the_nearest_atom_with_the_most_spin_Å": 3.3, "neighbours": "4 O at 1.80 to 1.88 Å", "spin_on_each_atom": {"HSE06": -0.002, "DD-PBE0": -0.002, "r²SCAN": -0.002, "PBEsol": -0.002}, "spin_in_its_sphere_in_HSE06": {"p": -0.001}, "isotropic_a_MHz": {"HSE06": -6.01, "DD-PBE0": -5.52, "r²SCAN": -14.3, "PBEsol": -22.8}, "axial_b_MHz": {"HSE06": 0.46, "DD-PBE0": 0.46, "r²SCAN": 0.54, "PBEsol": 0.66}, "principal_values_in_HSE06_MHz": [-6.63, -6.32, -5.08], "axis_of_b_in_HSE06": "0.99 -0.03 -0.11", "quadrupole_coupling_eQVzz/h_MHz": {"HSE06": 20.0, "DD-PBE0": 20.1, "r²SCAN": 19.3, "PBEsol": 19.1}, "η_in_HSE06": 0.55}], "agreement_between_methods": {"about": "Each is against HSE06. The overlap is 1 − Σ|s − s′|/Σ(|s| + |s′|) over all atoms, and is 1 where their spins are the same. The counts and the mean are over the shells above that have a principal value of 5 MHz or more in HSE06, and the mean is of the changes' sizes, in the principal value whose axis lies nearest to that of HSE06's largest. DD-PBE0 has nearly HSE06's share of exact exchange in this host, so their agreement is little test.", "DD-PBE0": {"overlap_of_the_atoms'_spins": 0.99, "shells_with_the_same_sign_of_a": "6 of 6", "same_strongest_shell": true, "mean_change_in_the_largest_principal_value_percent": 3}, "r²SCAN": {"overlap_of_the_atoms'_spins": 0.89, "shells_with_the_same_sign_of_a": "6 of 6", "same_strongest_shell": true, "mean_change_in_the_largest_principal_value_percent": 45}, "PBEsol": {"overlap_of_the_atoms'_spins": 0.7, "shells_with_the_same_sign_of_a": "6 of 6", "same_strongest_shell": true, "mean_change_in_the_largest_principal_value_percent": 84}}, "host_crystal": {"space_group": "C2/m", "primitive_cell_Å": ["0.0000 3.0398 0.0000", "-1.3888 0.0000 5.6410", "6.1283 -1.5199 0.0022"], "supercell_matrix": [[-2, -2, -1], [-4, 1, 0], [1, -1, -2]], "nearest_image_Å": 12.6}, "run_times": ["a rough start in PBEsol or PBEsol+U, an HSE06 relaxation, and the couplings in HSE06 and then in the three other methods, in VASP (170 atoms): 10,175 s on 32 vCPUs (AMD EPYC)."]}